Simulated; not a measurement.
{"material": "amorphous Ti₃₆Ge₃₁Hf₂₆La₇ oxide", "family": "optical oxide films and glasses", "design": {"base": "Ti", "second": "Hf", "second_percent": 26, "third": "Ge", "third_percent": 31, "fourth": "La", "fourth_percent": 7}, "nominal_atomic_percent": {"Ge": 10.46, "Hf": 8.77, "La": 2.36, "O": 66.27, "Ti": 12.14}, "method": "One cell of this glass, which learned potentials quenched from the melt and DFT then relaxed. One cell's values scatter about the glass's. Springs kept the hot anions from pairing. So fast a quench leaves more disorder than a real glass has, and the composition may really crystallise or unmix. VASP then calculated the cells in r²SCAN+rVV10 at one k-point, without spin. A learned potential proposes how the ions follow a strain or a field, and directions in which it slides are pinned. That can leave one cell's modulus a fifth too high. The moduli are Voigt's averages, an upper bound. Neighbours are counted within 1.32 times the cation's usual distance to its three nearest anions, and their means are over the cations. The mean bond length averages each kind of bond's median. The formation energy is from the elements' crystals and molecules, with no correction. The electrons' responses are plain r²SCAN's. The spectrum is of independent electrons on a finer mesh, with the empty bands raised by HSE06's shift. Tauc's line is fitted where α is 30,000 to 200,000 per cm, and no gap is given where it ends well below the cells' lowest transitions. The index is at 633 nm, from ε∞ in a finite field, with that spectrum's dispersion.", "check_against_measurements": {"summary": "Against measurements on dense films and bulk glasses of oxides and oxynitrides, this method's mean error, and its root-mean-square error in a change, were: density 1% low and 5% (45 cases); Young's modulus 18% low and 21% (29 cases); index 1% high and 3% (34 cases); dielectric constant κ 3% low and 37% (76 cases); Tauc gap 13% low and 23% (31 cases, and 1 with no value). Over amorphous materials of all sorts, they were 1% high and 2% for 50 bond lengths, and 1% high and 13% for 53 coordination numbers. No formation energy or thermal conductivity was compared.", "properties": {"density": {"bar": "met", "least_change_taken_as_resolved": "12%"}, "Young's modulus": {"bar": "missed, with an error in a change of 21% (23% among films), against a bar of 11% and 64% for predicting no change", "least_change_taken_as_resolved": "26%"}, "refractive index": {"bar": "missed, with an error in a change of 4.1% among films, against a bar of 3.5% and 19% for predicting no change", "least_change_taken_as_resolved": "7%"}, "dielectric constant κ": {"bar": "missed, with an error in a change of 37% (45% among films), against a bar of 15% and 90% for predicting no change", "least_change_taken_as_resolved": "57%"}, "Tauc gap": {"bar": "missed, with an error in a change of 23%, against a bar of 9% and 39% for predicting no change", "least_change_taken_as_resolved": "26%"}, "mean bond length": {"bar": "missed, with an error in a change of 2.7% among films, against a bar of 2% and 22% for predicting no change", "least_change_taken_as_resolved": "4%"}, "mean coordination number": {"bar": "missed, with an error in a change of 13% (15% among films), against a bar of 10% and 69% for predicting no change", "least_change_taken_as_resolved": "17%"}}}, "atoms_in_the_cell": {"Ge": 11, "Hf": 9, "La": 2, "O": 67, "Ti": 12}, "density_g_per_cm3": 5.662, "youngs_modulus_gpa": 88.921, "mean_coordination": 5.382, "mean_bond_length_angstrom": 1.99, "formation_energy_ev_per_atom": -2.927, "bulk_modulus_gpa": 74.899, "shear_modulus_gpa": 34.144, "failures": [], "structure_from_the_learned_potential": {"cubic_cell_side_angstrom": 10.864, "positions_angstrom": {"Ge": [[2.268, 8.318, 4.462], [0.012, 3.169, 4.946], [6.815, 4.14, 8.669], [6.349, 1.771, 0.026], [9.339, 8.002, 1.481], [4.998, 10.001, 10.222], [6.842, 0.582, 7.279], [2.124, 0.625, 4.109], [4.046, 7.714, 6.414], [0.406, 10.675, 7.711], [0.339, 4.436, 7.99]], "Hf": [[5.207, 1.335, 2.895], [7.68, 3.667, 4.658], [1.739, 6.862, 1.712], [7.785, 5.131, 1.821], [8.814, 6.168, 9.754], [9.384, 0.28, 4.711], [3.849, 4.546, 8.219], [3.927, 3.946, 1.055], [5.044, 6.226, 3.285]], "La": [[1.659, 7.444, 9.022], [1.659, 1.458, 10.256]], "O": [[2.351, 8.187, 6.372], [3.35, 5.675, 2.139], [7.314, 9.939, 8.089], [1.969, 0.67, 7.587], [4.03, 7.682, 4.616], [4.194, 5.294, 10.194], [6.226, 2.375, 4.298], [6.832, 5.223, 3.664], [7.455, 0.111, 5.686], [10.298, 10.579, 6.326], [5.278, 8.914, 6.751], [0.001, 7.991, 2.344], [0.078, 3.261, 6.739], [8.878, 6.626, 2.618], [2.68, 8.529, 2.675], [4.975, 10.066, 1.142], [1.543, 9.93, 4.633], [1.409, 6.821, 4.035], [5.212, 7.558, 1.389], [0.533, 1.459, 4.327], [10.584, 2.465, 0.995], [8.573, 9.301, 4.241], [7.996, 4.983, 6.252], [9.3, 4.824, 0.423], [8.55, 4.12, 8.828], [8.329, 1.765, 10.582], [8.343, 3.342, 2.606], [0.565, 9.262, 8.623], [5.138, 0.896, 7.2], [3.421, 2.578, 8.87], [6.665, 5.885, 9.115], [4.711, 2.033, 0.838], [3.992, 3.083, 2.959], [1.057, 5.885, 10.78], [5.568, 8.395, 9.648], [6.377, 7.849, 3.581], [3.286, 1.5, 5.11], [7.324, 7.728, 6.141], [5.966, 10.302, 3.541], [10.45, 0.926, 8.866], [5.744, 5.076, 1.409], [9.395, 0.555, 2.705], [1.583, 3.882, 4.465], [2.442, 8.109, 0.261], [5.641, 3.873, 7.478], [10.247, 5.937, 8.047], [0.454, 5.22, 2.258], [3.204, 0.398, 2.727], [3.322, 3.421, 6.561], [1.911, 5.146, 8.092], [7.956, 9.095, 1.484], [4.195, 6.513, 7.639], [3.316, 10.387, 10.104], [6.058, 0.454, 9.756], [4.304, 5.114, 4.743], [2.092, 3.477, 0.555], [0.037, 3.444, 9.421], [6.261, 3.385, 10.186], [9.926, 7.069, 5.335], [7.842, 1.884, 7.876], [7.434, 6.61, 0.39], [8.381, 7.522, 8.265], [1.319, 10.646, 0.961], [9.78, 7.65, 10.694], [6.915, 1.337, 1.659], [9.184, 2.295, 5.06], [9.898, 4.586, 4.372]], "Ti": [[6.988, 9.159, 4.899], [2.767, 9.771, 1.193], [6.258, 9.028, 2.149], [6.701, 8.306, 7.963], [3.33, 3.607, 4.67], [10.471, 6.3, 3.768], [5.599, 6.492, 10.801], [0.319, 4.337, 0.681], [8.774, 6.547, 6.594], [9.224, 2.266, 9.089], [3.483, 1.671, 7.219], [8.983, 1.858, 1.632]]}}, "structure_relaxed_by_dft": {"cubic_cell_side_angstrom": 10.829, "positions_angstrom": {"Ge": [[2.259, 8.29, 4.455], [10.82, 3.159, 4.928], [6.828, 4.106, 8.568], [6.317, 1.78, 0.01], [9.312, 7.992, 1.491], [4.973, 9.97, 10.173], [6.831, 0.599, 7.257], [2.108, 0.628, 4.085], [4.053, 7.692, 6.397], [0.398, 10.628, 7.682], [0.355, 4.426, 7.956]], "Hf": [[5.178, 1.329, 2.892], [7.632, 3.653, 4.674], [1.731, 6.828, 1.714], [7.76, 5.108, 1.828], [8.783, 6.144, 9.732], [9.359, 0.27, 4.682], [3.861, 4.521, 8.188], [3.911, 3.939, 1.048], [5.03, 6.208, 3.279]], "La": [[1.676, 7.419, 8.99], [1.657, 1.45, 10.214]], "O": [[2.348, 8.156, 6.362], [3.337, 5.65, 2.144], [7.328, 9.922, 8.058], [1.951, 0.669, 7.546], [4.033, 7.669, 4.601], [4.165, 5.288, 10.167], [6.184, 2.363, 4.309], [6.81, 5.208, 3.668], [7.438, 0.119, 5.656], [10.245, 10.515, 6.306], [5.274, 8.908, 6.732], [0.01, 7.972, 2.37], [0.076, 3.236, 6.722], [8.844, 6.616, 2.621], [2.685, 8.486, 2.667], [4.955, 10.038, 1.131], [1.516, 9.897, 4.611], [1.409, 6.781, 4.031], [5.187, 7.524, 1.387], [0.513, 1.451, 4.301], [10.526, 2.438, 0.948], [8.553, 9.255, 4.222], [7.973, 4.956, 6.285], [9.262, 4.802, 0.431], [8.558, 4.113, 8.816], [8.266, 1.765, 10.544], [8.318, 3.322, 2.618], [0.565, 9.233, 8.621], [5.122, 0.89, 7.17], [3.415, 2.572, 8.838], [6.649, 5.844, 9.09], [4.672, 2.025, 0.825], [3.988, 3.085, 2.951], [1.067, 5.843, 10.746], [5.553, 8.362, 9.614], [6.368, 7.818, 3.562], [3.285, 1.491, 5.084], [7.302, 7.697, 6.126], [5.936, 10.263, 3.531], [10.403, 0.922, 8.832], [5.73, 5.042, 1.4], [9.356, 0.53, 2.674], [1.572, 3.86, 4.439], [2.441, 8.072, 0.264], [5.635, 3.875, 7.376], [10.226, 5.929, 8.033], [0.438, 5.199, 2.261], [3.203, 0.396, 2.711], [3.302, 3.41, 6.539], [1.932, 5.136, 8.041], [7.931, 9.093, 1.472], [4.204, 6.509, 7.646], [3.285, 10.341, 10.049], [6.029, 0.455, 9.707], [4.278, 5.122, 4.758], [2.076, 3.443, 0.568], [0.063, 3.439, 9.399], [6.2, 3.373, 10.083], [9.92, 7.064, 5.343], [7.802, 1.934, 7.852], [7.414, 6.601, 0.402], [8.36, 7.51, 8.251], [1.316, 10.608, 0.975], [9.766, 7.613, 10.679], [6.872, 1.351, 1.659], [9.132, 2.278, 5.05], [9.84, 4.582, 4.374]], "Ti": [[6.967, 9.133, 4.884], [2.763, 9.73, 1.192], [6.237, 9.002, 2.136], [6.696, 8.294, 7.941], [3.32, 3.607, 4.653], [10.435, 6.297, 3.768], [5.585, 6.47, 10.752], [0.317, 4.312, 0.681], [8.755, 6.531, 6.587], [9.214, 2.276, 9.084], [3.467, 1.659, 7.18], [8.936, 1.847, 1.624]]}}, "run_times": ["melt and quench on the learned potential PET-MAD-S 1.6, 6 runs (98 to 104 atoms): 4,741 to 8,327 s each on 4 vCPUs (AMD EPYC).", "r²SCAN+rVV10 relaxation in VASP, 6 runs (98 to 104 atoms): 519 to 2,314 s each on 16 vCPUs (AMD EPYC, Intel Xeon).", "r²SCAN response to a field in VASP, 4 runs (98 to 101 atoms): 1,514 to 3,160 s each on 16 vCPUs (AMD EPYC, Intel Xeon).", "r²SCAN+rVV10 force constants in VASP, 4 runs (98 to 101 atoms): 1,145 to 2,871 s each on 16 vCPUs (AMD EPYC, Intel Xeon).", "r²SCAN+rVV10 elastic constants in VASP, 6 runs (98 to 104 atoms): 1,862 to 3,200 s each on 16 vCPUs (AMD EPYC, Intel Xeon).", "HSE06 levels in VASP, 4 runs (98 to 101 atoms): 229 to 468 s each on 16 vCPUs (AMD EPYC, Intel Xeon).", "r²SCAN optical spectrum in VASP, 4 runs (98 to 101 atoms): 618 to 903 s each on 16 vCPUs (AMD EPYC, Intel Xeon)."]}